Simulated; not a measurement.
{"formula": "In3CrF6", "space_group": "R-3", "property": "magnetic ground state among collinear orders", "method": {"name": "r²SCAN+U (U = 1 eV on Cr)", "program": "dft", "known_error": "On oxides and halides with a U in our tests, it told rightly whether a magnet has a net moment or is an antiferromagnet in 158 of 184, missed measured ordered moments by 0.3 μB on average, and gave an order to 10 of 11 that really have none. Its competing phases and elements may have used one too. Put on one zero, their energies agreed within 0.13 meV per atom in nine of ten, but about one magnetic run in fifty ended in another state."}, "notes": ["The moments are spins alone, and a site's is that within a sphere whose radius is about 0.4 of its atom's shortest bond.", "A label such as Cr1 counts that element's sites, in the structure's order.", "In our tests on five chlorides and bromides, the gap in r²SCAN with a U was up to 1.5 eV too narrow. We have tested no fluoride, whose gap may be several eV too narrow."], "caution": "Some of these results are doubtful; see the notes after them.", "structure": {"cell": {"a": 8.914, "c": 14.353}, "sites": [["In", "18f", 0.0294, 0.2395, 0.2502], ["Cr", "3a", 0, 0, 0], ["Cr", "3b", 0, 0, 0.5], ["F", "18f", 0.0898, 0.2071, 0.5738], ["F", "18f", 0.0991, 0.8951, 0.9223]], "relaxed_in": "r²SCAN+U (U = 1 eV on Cr)", "starting_structure": "a calculated one from the Alexandria database"}, "values": {"magnetic_order": "ferromagnetic", "kind_of_order_is_decided_in_this_method": false, "net_moment_μB_per_formula_unit": 3.0, "magnetisation_T": 0.21, "site_moments_μB": {"Cr1": 2.44, "Cr2": 2.41}, "list_of_orders": [{"order": "spins opposed in 2/3 of the Cr1–Cr2 pairs at 5.68 Å, 2/3 of the Cr1–Cr1 pairs at 7.03 Å and 2/3 of the Cr2–Cr2 pairs at 7.03 Å", "energy_meV_per_magnetic_atom": -0.1}, {"order": "spins opposed in all of the Cr1–Cr2 pairs at 5.68 Å, none of the Cr1–Cr1 pairs at 7.03 Å and none of the Cr2–Cr2 pairs at 7.03 Å", "energy_meV_per_magnetic_atom": 0.0}, {"order": "spins opposed in half of the Cr1–Cr2 pairs at 5.68 Å, 1/3 of the Cr1–Cr1 pairs at 7.03 Å and 1/3 of the Cr2–Cr2 pairs at 7.03 Å", "energy_meV_per_magnetic_atom": 0.0}, {"order": "parallel spins", "energy_meV_per_magnetic_atom": 0}]}, "ground_state": {"method": "r²SCAN+U", "program": "dft", "energy_above_hull_meV_per_atom": 20}, "notes_on_the_results": {"notes": ["By their coarse meshes of k-points, the list's energies can be several meV off.", "The lowest orders that were compared lie within 1 meV per magnetic atom of each other, so in this method the crystal would order only below about 10 K, if at all, unless other pairs of spins couple more strongly.", "The magnetic order is undecided, since the lowest states are too close to rank with confidence. One of them has opposed spins and no net moment, and the values are for another.", "This is the lowest state found from eight collinear starts. The list's distances and energies, per Cr, are from rougher runs with fewer k-points, on the structure relaxed from parallel spins. With the full k-points, and relaxed only where that promised a gain, the best other state lies within 0.1 meV per Cr of it. The gap depends on the order: in r²SCAN+U and on the same k-points, another state, with opposed spins and no net moment, has a gap that is 0.18 eV wider. The list leaves out further states, from 0.0 up."]}}